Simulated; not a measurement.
{"formula": "Sr6SeS5", "space_group": "C2/m", "property": "band gap", "method": {"name": "HSE06, without phonons or spin–orbit coupling, but for the values that name the coupling", "program": "dft", "known_error": "In our tests on 150 semiconductors to which it gave 1 to 4 eV, HSE06 missed the measured gap by 0.3 eV on average, and was up to about 1 eV too narrow in ionic ones."}, "notes": ["HSE06's band edges were sought on its k-mesh, at points where the ground state's bands lie at or near their edges, and where its own levels pointed to a narrower gap. So a place that symmetry doesn't fix is usually taken from those bands, and is only rough.", "In our tests on 16 gaps under 4 eV, HSE06 with the coupling was 0.2 eV narrower than measured on average, and it can be 1 eV narrower in an ionic crystal.", "Coordinates of k are in the reciprocal axes of the conventional cell."], "values": {"band_gap_eV": 3.35, "gap_type": "indirect", "valence_top_at": "Γ", "conduction_bottom_at": "zone-boundary point k = (0.5, 0.5, −0.5)", "least_direct_gap_eV": 3.79, "least_direct_gap_at": "near k = (0, 0.89, 0)", "band_gap_with_spin_orbit_eV": 3.29}, "structure": {"cell": {"a": 7.416, "b": 12.844, "c": 7.414, "beta": 109.48}, "sites": [["Sr", "4i", 0.2543, 0, 0.7466], ["Sr", "8j", 0.2464, 0.3306, 0.7477], ["Se", "2a", 0, 0, 0], ["S", "2d", 0, 0.5, 0.5], ["S", "4g", 0, 0.3333, 0], ["S", "4h", 0, 0.1659, 0.5]], "relaxed_in": "r²SCAN+rVV10", "starting_structure": "a calculated one from the Alexandria database"}, "ground_state": {"method": "r²SCAN+rVV10", "program": "dft", "energy_above_hull_meV_per_atom": 4, "band_gap_eV": 2.78, "magnetic_order": "none"}, "notes_on_the_results": {"notes": ["The gap with spin–orbit coupling is HSE06's, less the 0.06 eV that the coupling takes from the gap in r²SCAN on this structure."]}, "run_times": {"this_property": ["HSE06 single point with band energies, 2 runs (12 atoms, 3×3×3 k-mesh): 20 s (bands at 1 k-point) and 25 s (bands at 4 k-points) on 16 vCPUs (AMD EPYC).", "r²SCAN single point, 2 runs (12 atoms): 9 s (3×3×3 k-mesh) and 21 s (5×5×5 k-mesh) on 4 vCPUs (AMD EPYC).", "r²SCAN single point with band energies (12 atoms, 3×3×3 k-mesh, bands at 77 k-points): 9 s on 16 vCPUs (AMD EPYC).", "r²SCAN single point with band energies, 2 runs (12 atoms, 3×3×3 k-mesh): 11 s (bands at 17 k-points) and 13 s (bands at 18 k-points) on 4 vCPUs (AMD EPYC).", "r²SCAN+SOC single point with band energies (12 atoms, 3×3×3 k-mesh, with a search for the band edges over many further k-points): 15 s on 16 vCPUs (AMD EPYC).", "Together these used 22 vCPU-minutes.", "Of these, the runs added for a study of the band edges with spin–orbit coupling (methods run: r²SCAN, r²SCAN+SOC) used 10 vCPU-minutes.", "A calculation may also rest on runs that weren't added for it."]}}